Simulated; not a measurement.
{"formula": "ScInO3", "space_group": "R-3", "property": "Seebeck coefficient against doping and temperature", "of": {"carriers": "electrons"}, "method": {"name": "Boltzmann equation at a constant relaxation time, on r²SCAN's bands with spin–orbit coupling", "program": "The DFT code and BoltzTraP2 26.3.1", "known_error": "In our only tests with gaps over 1 eV in r²SCAN, on three oxides and TiCoSb, whose gaps reach 2.2 eV, it fell short of all 14 measured coefficients, typically by a third."}, "notes": ["BoltzTraP2 interpolated the bands from 290 k-points that symmetry leaves distinct, and misses further points near the edges by about 3 meV.", "Each mass is that of one parabolic band with as many electrons and the same conductivity or Seebeck coefficient.", "The values without an axis are for grains of all orientations side by side.", "While one sign of carrier conducts, the coefficient depends on how the relaxation time changes with energy, and not on its length. The second set of values has scattering in proportion to the density of states, which in doped crystals missed measurements by more, nearly always falling short, and sometimes had the wrong sign.", "The highest power factor is sought among the dopings of 10¹⁷ to 10²¹ per cm³ that give the coefficient the carriers' own sign, and leave the Fermi level within 0.5 eV of the gap.", "Doping only moves the Fermi level in the static crystal's bands, which is crude at 10²¹ per cm³. Phonon drag and polarons are left out, and whether the crystal can be so doped or so heated isn't calculated.", "The remaining notes are on the crystal's structure and ground state.", "The gap in r²SCAN is typically 20 to 30% too narrow, by our tests."], "caution": "Some of these results are doubtful; see the notes after them.", "values": {"net_doping_per_cm3": [1e+18, 1e+19, 1e+20, 1e+21], "seebeck_coefficient_microvolt_per_K": {"300 K": [-395, -205, -65, null], "600 K": [-487, -291, -120, null], "900 K": [-542, -345, -163, null]}, "seebeck_coefficient_with_scattering_by_density_of_states_microvolt_per_K": {"300 K": [-343, -160, -37, null], "600 K": [-432, -239, -75, null], "900 K": [-483, -287, -108, null]}, "seebeck_coefficient_by_axis_microvolt_per_K": {"a": {"300 K": [-394, -205, -64, null], "600 K": [-485, -290, -118, null], "900 K": [-539, -342, -159, null]}, "c": {"300 K": [-396, -206, -67, null], "600 K": [-489, -294, -124, null], "900 K": [-546, -350, -169, null]}}, "conductivity_over_relaxation_time_1e18_per_ohm_m_s": {"300 K": [0.059, 0.58, 5.3, null], "600 K": [0.055, 0.54, 5.0, null], "900 K": [0.051, 0.51, 4.7, null]}, "conductivity_over_relaxation_time_by_axis_1e18_per_ohm_m_s": {"a": {"300 K": [0.054, 0.53, 4.8, null], "600 K": [0.05, 0.5, 4.5, null], "900 K": [0.046, 0.46, 4.2, null]}, "c": {"300 K": [0.068, 0.67, 6.2, null], "600 K": [0.064, 0.64, 6.0, null], "900 K": [0.061, 0.6, 5.7, null]}}, "fermi_level_above_the_conduction_band_bottom_eV": {"300 K": [-0.05, 0.02, 0.15, null], "600 K": [-0.16, -0.04, 0.14, null], "900 K": [-0.3, -0.11, 0.11, null]}, "conductivity_mass_in_electron_masses": {"300 K": [0.48, 0.49, 0.54, null], "600 K": [0.51, 0.52, 0.56, null], "900 K": [0.55, 0.56, 0.6, null]}, "seebeck_mass_in_electron_masses": {"300 K": [0.46, 0.47, 0.48, null], "600 K": [0.47, 0.48, 0.49, null], "900 K": [0.48, 0.49, 0.5, null]}, "highest_power_factor_over_relaxation_time_1e10_W_per_m_K2_s": {"300 K": 2.8, "600 K": 7.4, "900 K": 13}, "doping_at_that_power_factor_per_cm3": {"300 K": 3e+19, "600 K": 7e+19, "900 K": 1e+20}, "seebeck_coefficient_at_that_power_factor_microvolt_per_K": {"300 K": -136, "600 K": -140, "900 K": -145}, "gap_of_these_bands_eV": 3.9}, "structure": {"cell": {"a": 5.418, "c": 14.408}, "sites": [["Sc", "6c", 0, 0, 0.1455], ["In", "6c", 0, 0, 0.3579], ["O", "18f", 0.0082, 0.3029, 0.7519]], "relaxed_in": "r²SCAN", "starting_structure": "a calculated one from the Open Quantum Materials Database"}, "ground_state": {"method": "r²SCAN", "program": "dft", "energy_above_hull_meV_per_atom": 37, "magnetic_order": "none"}, "notes_on_the_results": {"notes": ["The bands have a gap of 3.90 eV, against a gap of 3.90 eV without spin–orbit coupling.", "Within 0.3 eV of their bottom, the conduction bands have minima at Γ (one valley).", "A null Seebeck coefficient at one doping is where the Fermi level would lie over 0.5 eV beyond the gap, which wasn't calculated."]}, "run_times": {"this_property": ["r²SCAN+SOC single point with band energies, 3 runs (10 atoms, 98 k-points): from 7 s (bands at 28 k-points) to 20 s (bands at 242 k-points) on 16 vCPUs (AMD EPYC), summing to 35 s.", "BoltzTraP2, band interpolation and Boltzmann transport (10 atoms, 9 bands, 290 irreducible k-points): 10 s on 4 vCPUs (AMD EPYC).", "BoltzTraP2, band interpolation and search for valleys (10 atoms, 9 bands, 290 irreducible k-points): 5 s on 4 vCPUs (AMD EPYC).", "Together these used 10 vCPU-minutes."]}}